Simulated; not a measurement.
{"formula": "K2NaCoF6", "space_group": "Immm", "property": "electric field gradients and quadrupole couplings", "method": {"name": "r²SCAN+U (U = 2.3 eV on Co)", "program": "dft", "known_error": "In our tests on 74 crystals, none a known magnet or with a U, 83 quadrupole couplings lay typically 10% from the measured ones, but small ones can be far off, and in four salts with nearly degenerate d orbitals Fe's Mössbauer splittings were mostly 1.6 to 3 times too large."}, "notes": ["The gradients are for atoms at rest. Vzz is the tensor's principal value of largest size. A coupling is the size of eQVzz/h, for the isotope's tabulated quadrupole moment Q (Stone, IAEA, INDC(NDS)-0833, 2021). A site's number counts its element's sites in the structure's order.", "The gradients are those of the magnetic state, whose order, uneven filling of the orbitals or slight distortion can give a site a gradient or an asymmetry that the structure's symmetry forbids. Where it makes a site's atoms differ, the largest is given. An NQR line leaves out the hyperfine field of that order, which would split it.", "The remaining notes are on the crystal's structure and ground state.", "In our tests on five chlorides and bromides, the gap in r²SCAN with a U was up to 1.5 eV too narrow. We have tested no fluoride, whose gap may be several eV too narrow.", "r²SCAN+U can choose the wrong magnetic order, or give one to a crystal that really has none.", "With a U, an order of the d orbitals can distort a crystal far more than it really does."], "caution": "The crystal's structure or ground state is in some doubt; see the notes after the results.", "values": {"sites": {"K": {"Vzz_1e21_V_per_m2": -0.24, "asymmetry": 0.61, "isotope": "39K", "quadrupole_coupling_size_MHz": 0.357, "highest_NQR_line_MHz": 0.189}, "Na": {"Vzz_1e21_V_per_m2": -0.117, "asymmetry": 0.14, "Vzz_axis": "along c (towards a neighbouring F)", "isotope": "23Na", "quadrupole_coupling_size_MHz": 0.293, "highest_NQR_line_MHz": 0.147}, "Co": {"Vzz_1e21_V_per_m2": 23.7, "asymmetry": 0.08, "isotope": "59Co", "quadrupole_coupling_size_MHz": 240, "highest_NQR_line_MHz": 51.4}, "F1": {"Vzz_1e21_V_per_m2": 6.98, "asymmetry": 0.34}, "F2": {"Vzz_1e21_V_per_m2": 7.29, "asymmetry": 0.17}}}, "structure": {"cell": {"a": 5.777, "b": 5.849, "c": 8.296}, "sites": [["K", "4i", 0, 0, 0.2501], ["Na", "2b", 0, 0.5, 0.5], ["Co", "2d", 0.5, 0, 0.5], ["F", "4j", 0.5, 0, 0.2664], ["F", "8n", 0.2294, 0.2667, 0]], "relaxed_in": "r²SCAN+U (U = 2.3 eV on Co)", "starting_structure": "a calculated one from the Materials Project"}, "ground_state": {"method": "r²SCAN+U", "program": "dft", "energy_above_hull_meV_per_atom": 0, "magnetic_order": "antiferromagnetic"}, "notes_on_the_results": {"notes": ["The remaining notes are on the crystal's structure and ground state.", "The crystal's relaxation began in space group Fm-3m with 10 atoms in the primitive cell, and didn't keep that symmetry.", "The electrons with a U may settle in several states, and this is the lowest that a search found in this cell."]}, "run_times": {"this_property": ["r²SCAN+U single point with electric field gradients (20 atoms, 150 k-points, spin-polarised): 32 s on 16 vCPUs (Intel Xeon)."]}}